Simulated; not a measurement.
{"formula": "KNaSe", "space_group": "Pnma", "property": "Seebeck coefficient against doping and temperature", "of": {"carriers": "holes"}, "method": {"name": "Boltzmann equation at a constant relaxation time, on HSE06's bands with spin–orbit coupling, as our own script fitted them to its levels and r²SCAN's", "program": "The DFT code and BoltzTraP2 26.3.1", "known_error": "In our only tests with gaps over 1 eV in r²SCAN, on three oxides and TiCoSb, whose gaps reach 2.2 eV, it fell short of all 14 measured coefficients, typically by a third. Our checks add no k-points between the lines that a note describes, so a value can occasionally be off by several times what they show, above all where many bands cross near an edge, as in a supercell."}, "notes": ["Each mass is that of one parabolic band with as many holes and the same conductivity or Seebeck coefficient.", "The values without an axis are for grains of all orientations side by side.", "While one sign of carrier conducts, the coefficient depends on how the relaxation time changes with energy, and not on its length. The second set of values has scattering in proportion to the density of states, which in doped crystals missed measurements by more, nearly always falling short, and sometimes had the wrong sign.", "The highest power factor is sought among the dopings of 10¹⁷ to 10²¹ per cm³ that give the coefficient the carriers' own sign, and leave the Fermi level within 0.5 eV of the gap.", "Doping only moves the Fermi level in the static crystal's bands, which is crude at 10²¹ per cm³. Phonon drag and polarons are left out, and whether the crystal can be so doped or so heated isn't calculated.", "The remaining notes are on the crystal's structure and ground state.", "The gap in r²SCAN+rVV10 is typically 20 to 30% too narrow, by our tests."], "values": {"net_doping_per_cm3": [1e+18, 1e+19, 1e+20, 1e+21], "seebeck_coefficient_microvolt_per_K": {"300 K": [592, 396, 217, 80], "600 K": [704, 506, 311, 133], "900 K": [758, 560, 363, 174]}, "seebeck_coefficient_with_scattering_by_density_of_states_microvolt_per_K": {"300 K": [494, 298, 129, 34], "600 K": [618, 420, 229, 71], "900 K": [683, 485, 289, 108]}, "seebeck_coefficient_by_axis_microvolt_per_K": {"a": {"300 K": [563, 367, 191, 74], "600 K": [680, 482, 288, 113], "900 K": [733, 534, 338, 148]}, "b": {"300 K": [623, 427, 244, 96], "600 K": [736, 538, 342, 162], "900 K": [790, 592, 394, 204]}, "c": {"300 K": [613, 416, 230, 69], "600 K": [700, 502, 306, 119], "900 K": [747, 548, 351, 159]}}, "conductivity_over_relaxation_time_1e18_per_ohm_m_s": {"300 K": [0.014, 0.13, 1.2, 10], "600 K": [0.01, 0.1, 0.98, 8.2], "900 K": [0.0076, 0.075, 0.74, 6.4]}, "conductivity_over_relaxation_time_by_axis_1e18_per_ohm_m_s": {"a": {"300 K": [0.019, 0.19, 1.6, 11], "600 K": [0.012, 0.12, 1.1, 8.2], "900 K": [0.0078, 0.077, 0.75, 6.0]}, "b": {"300 K": [0.01, 0.1, 1.0, 10], "600 K": [0.0098, 0.098, 0.98, 9.3], "900 K": [0.0085, 0.085, 0.85, 8.0]}, "c": {"300 K": [0.011, 0.11, 1.1, 9.3], "600 K": [0.0089, 0.088, 0.87, 7.0], "900 K": [0.0064, 0.064, 0.63, 5.2]}}, "fermi_level_below_the_valence_band_top_eV": {"300 K": [-0.11, -0.05, 0.02, 0.13], "600 K": [-0.29, -0.17, -0.05, 0.1], "900 K": [-0.5, -0.32, -0.14, 0.06]}, "conductivity_mass_in_electron_masses": {"300 K": [2.1, 2.1, 2.3, 2.8], "600 K": [2.8, 2.8, 2.9, 3.4], "900 K": [3.7, 3.7, 3.8, 4.4]}, "seebeck_mass_in_electron_masses": {"300 K": [2.1, 2.2, 2.4, 2.8], "600 K": [2.6, 2.6, 2.6, 2.6], "900 K": [2.6, 2.6, 2.6, 2.6]}, "highest_power_factor_over_relaxation_time_1e10_W_per_m_K2_s": {"300 K": 7.7, "600 K": 15, "900 K": 19}, "doping_at_that_power_factor_per_cm3": {"300 K": 4e+20, "600 K": 6e+20, "900 K": 9e+20}, "seebeck_coefficient_at_that_power_factor_microvolt_per_K": {"300 K": 124, "600 K": 167, "900 K": 180}, "gap_of_these_bands_eV": 3.01}, "structure": {"cell": {"a": 8.005, "b": 4.789, "c": 8.571}, "sites": [["K", "4c", 0.0108, 0.25, 0.1867], ["Na", "4c", 0.1471, 0.25, 0.5758], ["Se", "4c", 0.2801, 0.25, 0.8958]], "relaxed_in": "r²SCAN+rVV10", "starting_structure": "a measured one from the Crystallography Open Database"}, "ground_state": {"method": "r²SCAN+rVV10", "program": "dft", "energy_above_hull_meV_per_atom": 0, "magnetic_order": "none"}, "notes_on_the_results": {"notes": ["The bands are r²SCAN's, corrected by a fit to HSE06's own levels at 38 k-points. Near the edges the fit misses a point that is left out of it by about 1 meV, on average.", "The bands have a gap of 3.01 eV, against a gap of 2.73 eV in r²SCAN with spin–orbit coupling.", "Within 0.3 eV of their top, the valence bands have maxima at Γ (one valley) and at Γ (one valley, 0.06 eV lower).", "The sums count the calculated bands' states within 1.2 eV of the band edges, with BoltzTraP2's limit on the Fermi function's argument (fd._FD_XMAX) set to 60. For the second set, our script finds the mean squared velocity at each energy in bins of 0.005 meV, on up to eight randomly shifted k-meshes.", "BoltzTraP2 interpolated the bands from 238 k-points that symmetry leaves distinct, and misses further points near the edges by about 1 meV. The crystal's lattice planes lie up to 8.6 Å apart, so each k-point near a band edge was put on a line of 16 across the zone, at right angles to those planes. As a check, the sums were repeated with lines of half as many, and with a Fourier series that is smoother from one line to the next, each time with other random shifts. That changes the given tables of Seebeck coefficients and conductivities by 3% or less, with a coefficient's size taken as at least 86 μV/K and at most 500."]}, "run_times": {"this_property": ["r²SCAN single point, 2 runs (12 atoms): 6 s (45 k-points) and 15 s (128 k-points) on 4 vCPUs (AMD EPYC).", "r²SCAN single point with band energies (12 atoms, 45 k-points, bands at 67 k-points): 7 s on 16 vCPUs (AMD EPYC).", "r²SCAN single point with band energies (12 atoms, 45 k-points, bands at 4 k-points): 7 s on 4 vCPUs (AMD EPYC).", "r²SCAN+SOC single point with band energies, 4 runs (12 atoms, 45 k-points): from 9 s (bands at 8 k-points) to 16 s (bands at 35 k-points) on 16 vCPUs (AMD EPYC), summing to 54 s.", "Gaussian-process model of a hybrid's correction to the bands, 3 runs: 1 to 2 s each on 4 vCPUs (AMD EPYC), summing to 5 s.", "HSE06+SOC single point with band energies, 2 runs (12 atoms, 12 k-points, light settings): 1.8 min (bands at 12 k-points) and 5.3 min (bands at 18 k-points) on 16 vCPUs.", "r²SCAN+SOC single point with band energies, 2 runs (12 atoms, 45 k-points, bands at 83 k-points): 30 to 39 s each on 16 vCPUs (Intel Xeon).", "BoltzTraP2, band interpolation and Boltzmann transport, 3 runs (12 atoms, 11 bands): from 14 s to 14 s (both of those: 238 irreducible k-points) on 4 vCPUs (AMD EPYC), summing to 42 s.", "BoltzTraP2, band interpolation and search for valleys (12 atoms, 11 bands, 78 irreducible k-points): 3 s on 4 vCPUs (AMD EPYC).", "Together these used 2.5 vCPU-hours."]}}